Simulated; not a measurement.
{"formula": "Mn2F7", "space_group": "P-1", "property": "magnetic ground state among collinear orders", "method": {"name": "r²SCAN+U+rVV10 (U = 1.7 eV on Mn)", "program": "dft", "known_error": "On oxides and halides with a U in our tests, it told rightly whether a magnet has a net moment or is an antiferromagnet in 158 of 184, missed measured ordered moments by 0.3 μB on average, and gave an order to 10 of 11 that really have none. Its competing phases and elements may have used one too. Put on one zero, their energies agreed within 0.13 meV per atom in nine of ten, but about one magnetic run in fifty ended in another state."}, "notes": ["The moments are spins alone, and a site's is that within a sphere whose radius is about 0.4 of its atom's shortest bond.", "A label such as Mn1 counts that element's sites, in the structure's order.", "In our tests on five chlorides and bromides, the gap in r²SCAN with a U was up to 1.5 eV too narrow. We have tested no fluoride, whose gap may be several eV too narrow."], "caution": "Some of these results are doubtful; see the notes after them.", "structure": {"cell": {"a": 5.223, "b": 5.883, "c": 8.281, "alpha": 72.75, "beta": 77.24, "gamma": 85.51}, "sites": [["Mn", "2i", 0.2146, 0.4551, 0.3239], ["Mn", "2i", 0.2796, 0.2954, 0.8119], ["F", "2i", 0.0521, 0.6041, 0.1165], ["F", "2i", 0.1003, 0.1767, 0.3581], ["F", "2i", 0.1685, 0.4051, 0.59], ["F", "2i", 0.1878, 0.0131, 0.8351], ["F", "2i", 0.3625, 0.2364, 0.0098], ["F", "2i", 0.3721, 0.7524, 0.2949], ["F", "2i", 0.4148, 0.609, 0.7472]], "relaxed_in": "r²SCAN+U+rVV10 (U = 1.7 eV on Mn)", "starting_structure": "a calculated one from the Materials Project"}, "values": {"magnetic_order": "antiferromagnetic", "kind_of_order_is_decided_in_this_method": true, "net_moment_μB_per_formula_unit": 0.0, "site_moments_μB": {"Mn1": [3.11, -3.11], "Mn2": [2.37, -2.37], "F1": [0.04, -0.04], "F4": [0.07, -0.07], "F5": [0.05, -0.05]}, "list_of_orders": [{"order": "the ground state's order (spins opposed in all of the Mn1–Mn2 pairs at 2.95 Å, all of the Mn1–Mn1 pairs at 3.40 Å, all of the Mn1–Mn2 pairs at 3.96 Å, all at 4.54 Å and all of the Mn2–Mn2 pairs at 4.63 Å)", "energy_meV_per_magnetic_atom": -2.8}, {"order": "spins opposed in all of the Mn1–Mn2 pairs at 2.95 Å, none of the Mn1–Mn1 pairs at 3.40 Å, none of the Mn1–Mn2 pairs at 3.96 Å, all at 4.54 Å and all of the Mn2–Mn2 pairs at 4.63 Å", "energy_meV_per_magnetic_atom": -2.7}, {"order": "spins opposed in all of the Mn1–Mn2 pairs at 2.95 Å, all of the Mn1–Mn1 pairs at 3.40 Å, all of the Mn1–Mn2 pairs at 3.96 Å, all at 4.54 Å and none of the Mn2–Mn2 pairs at 4.63 Å", "energy_meV_per_magnetic_atom": -2.7}, {"order": "parallel spins", "energy_meV_per_magnetic_atom": 0}]}, "ground_state": {"method": "r²SCAN+U+rVV10", "program": "dft", "energy_above_hull_meV_per_atom": 91}, "notes_on_the_results": {"notes": ["By their coarse meshes of k-points, the list's energies can be several meV off.", "Another structure of this formula, one from the Materials Project in space group P2_1, lies 65 meV per atom below the crystal.", "Spins are opposed in all of the Mn1–Mn2 pairs at 2.95 Å and in none at 3.13 Å. The pairs that F bridges at over 140° are Mn–F–Mn at 3.95 Å (154°), all opposed.", "This is the lowest state found from 34 collinear starts. The list's distances and energies, per Mn, are from rougher runs with fewer k-points, on the structure relaxed from parallel spins. With the two compared states relaxed and with the full k-points, this state lies 3.2 meV per Mn below parallel spins. The list leaves out further states, from −2.6 up.", "The electrons with a U may settle in several states, and this is the lowest that a search found in this cell."]}}